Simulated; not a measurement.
{"title": "Co-reactant's ligand exchange, on α-cristobalite SiO₂(101) with 4.9 single silanols per nm²: first GaCl₃ monomer binds at O–H and loses Cl as HCl; and in this step NH₃ replaces the grafted group's Cl with NH₂, releasing HCl", "sort": "co-reactant's ligand exchange", "process": "Steps of this sort occur in a co-reactant's half-cycle of atomic layer deposition. These molecules and this surface are one of many combinations that were calculated for comparison, and need not be a working process.", "equation": "O–GaCl₂* + NH₃ → O–GaCl(NH₂)* + HCl", "notation": "A star marks what is bound to the surface. The atoms before a grafted atom count the surface's hydrogens that its ligands have taken, and it may be bonded to more.", "surface": "α-cristobalite SiO₂(101) with 4.9 single silanols per nm², carrying the product of O–H* + GaCl₃ → O–GaCl₂* + HCl. Its Ga atom is bonded to one O and one OH of the face's own", "molecules": ["GaCl₃, gallium trichloride", "NH₃, ammonia", "HCl, hydrogen chloride"], "series": [{"series": "on several surfaces: first GaCl₃ monomer binds at X–H and loses Cl as HCl; and in this step NH₃ replaces the grafted group's Cl with NH₂, releasing HCl", "what_changes": "the surface", "here": "α-cristobalite SiO₂(101) with 4.9 single silanols per nm²"}, {"series": "on α-cristobalite SiO₂(101) with 4.9 single silanols per nm²: first MCl₃ binds at O–H and loses Cl as HCl; and in this step NH₃ replaces the grafted group's Cl with NH₂, releasing HCl", "what_changes": "the central atom M", "here": "Ga"}, {"series": "on α-cristobalite SiO₂(101) with 4.9 single silanols per nm²: first GaL₃ binds at O–H and loses L as HL; and in this step NH₃ replaces the grafted group's L with NH₂, releasing HL", "what_changes": "the ligand L", "here": "Cl"}, {"series": "on α-cristobalite SiO₂(101) with 4.9 single silanols per nm²: first GaCl₃ monomer binds at O–H and loses Cl as HCl; and in this step HY replaces the grafted group's Cl with Y, releasing HCl", "what_changes": "the molecule HY", "here": "NH₃"}], "method": {"slab": "The slab was cut from the bulk crystal, with two sheets of tetrahedra. Its lowest layers are held at the bulk's places, and their cut bonds are capped with H. Its top was annealed with the learned potential PET-MAD-S 1.6, and r²SCAN+rVV10 then chose among several forms. The cell has r²SCAN+rVV10's own lattice constants. For this record DFT relaxed all but the 40 held atoms of the slab's 114 (GaSi₃₂H₁₅O₆₄Cl₂), in a periodic cell of 12.86 by 12.86 Å at 99° (1.63 nm²) that is 25 Å high. Any DFT that went into making the slab beforehand, as for its lattice constants, was done in our DFT code, another plane-wave PAW code.", "dft": "Plane-wave PAW DFT in VASP 6.6.1, with a cutoff of 500 eV, the Γ point alone, Gaussian smearing of 0.01 eV and a dipole correction. Each gas is one molecule in a box, at the same cutoff. The PAW datasets are VASP's Cl_h, Ga_d, H_GW, N_GW_new, O_GW_new and Si, whose projectors are applied in real space on slabs. Structures were converged on r²SCAN+rVV10's own forces, to 0.03 eV/Å unless a doubt says otherwise, by our optimiser, in which a learned potential only chooses the next point, or for some of this step's minima by a preconditioned L-BFGS on DFT's forces alone. Each energy is then a single point from a fresh start, with its total moment held at a whole number. Where a closed shell on a slab had orbitals that polarise easily, or a narrow gap, a start with opposed moments was tried too, and a triplet if that won, if the gap was narrow or, in r²SCAN+rVV10, if one atom had filled and empty levels close together. A molecule with a small gap was tried at other total moments. Other methods began from r²SCAN+rVV10's moments, and on a slab kept an open shell's total. The lowest state is given, and that search can miss a lower one. The values in HSE06-D3(BJ), rev-vdW-DF2 and RPBE are such single points on r²SCAN+rVV10's structures, and not those methods' own minima or saddles. RPBE has no dispersion term, so can put a state that dispersion binds, as it does a large adsorbed molecule, far too high. Short launches in RPBE start each run, seed its spins, and print the charges of r²SCAN+rVV10's orbitals, which they then hold still. Their energies and forces, of which VASP can warn, aren't used.", "search": "Paths were searched with the potential PET-MAD (PET-MAD-S 1.6, learned from r²SCAN without spin), with D3(BJ) added. From 6 choices of reacting atoms it relaxed 212 poses with the bonds half made, tried to climb from 40 of them to saddles, and drove the bonds from 20 other starts, and found 10 paths, repeats included. The choices were of these sorts: at the grafted Ga, with the molecule's hydrogen going straight to the Cl; at the grafted Ga, with the molecule's proton passed on by an OH bonded to one Si; at the grafted Ga, with the molecule's proton passed on by an OH bonded to one Ga and one Si. A second learned potential made 148 further searches for saddles and relaxed 200 poses of the adsorbed gas. 4 of the lowest paths were then tried in DFT. The record gives one that runs downhill from the gas if there is one, and otherwise the lowest, preferring those without side reactions. Each saddle has a negative curvature in DFT, and was followed down on both sides. A lower path, or another reaction altogether, may exist. Any barrier between the gas and the path's start wasn't searched for in DFT.", "zero_point_terms": "They are harmonic, from the vibrations of 11 atoms at and around the reacting bonds, with all the others held. Each is for r²SCAN+rVV10's own states, and needn't suit a method whose value is between others. DFT's are from central differences of 0.03 Å, which soften the turning of an X–H, so that a free H₂'s or HF's reads up to about 200i cm⁻¹. "}, "known_errors": ["This sort of step missed our check against measurements. Against 4 measured apparent activation energies, of silanes with silica's OH and of water with Al–CH₃, with zero-point terms added, r²SCAN+rVV10 was off by 0.27 eV on average (31% of their mean size), and too low in 2. On the same structures the error was 0.26 eV (30%) in HSE06-D3(BJ), 0.28 eV (33%) in rev-vdW-DF2, 0.48 eV (56%) in RPBE. Of 5 differences over 0.3 eV between those cases, r²SCAN+rVV10 had the right sign in 3, and was off by 0.45 eV (55%) on average. One reference was measured in supercritical CO₂, and one is our slope through two measured rates. No barrier of a metal precursor, or on a nitride, was checked. As a rough test of energies, one molecule's ligand exchanges in r²SCAN+rVV10 released this share of a whole cycle's measured heat, which includes the film's condensation: 72% for Al₂O₃. These checks, and any counts of repeated searches, are from calculations in our DFT code, another code. On our DFT code's structures for 81 cases, VASP's barriers and energies differed from that code's by a mean 0.016 eV in r²SCAN+rVV10 (1.4% of their mean size), by 0.009 eV or less in HSE06-D3(BJ) and RPBE (under 1%), and by 0.031 eV in rev-vdW-DF2 (3%). In the 38 quickest of 64 cases that were repeated whole, r²SCAN+rVV10's values differed by a median 0.013 eV (1%). But three of those searches ended with another path or site, and had values up to fourfold, or 1.5 eV, apart.", "In 97 random steps of this kind, searched with one potential, a second search with twice the tries found a path more than 0.1 eV lower, or one with no barrier, in 16, where barriers averaged 0.9 eV. Three slower ones hadn't ended, and neither search can find a mechanism that wasn't among its routes.", "In our DFT code, a finer k-mesh moved barriers and reaction energies by under 0.01 eV on average (under 1%), and by 0.17 eV at most.", "Energies are electronic ones, extrapolated to no smearing, with no zero-point, thermal or entropy terms and no spin–orbit coupling. They hold for this slab and coverage, and the slab's size wasn't varied for this case."], "doubts": ["Some of these results are doubtful; see the notes after them."], "reacting_bonds": {"site_and_mechanism": "at the grafted Ga, with the molecule's proton passed on by an OH bonded to one Ga and one Si", "bonds_to_form": ["Ga112–N115", "H116–O105", "H102–Cl113"], "bonds_to_break": ["N115–H116", "O105–H102"], "bonds_free_to_break_or_stay": ["Ga112–Cl113"]}, "outcome": "Two saddles were found on the path.", "values": [{"quantity": "barrier", "definition": "The energy of saddle 1 less that of the path's start. It's the path's largest rise from a minimum to a later saddle.", "eV": {"r²SCAN+rVV10": 2.05, "HSE06-D3(BJ)": 2.07, "rev-vdW-DF2": 1.95, "RPBE": 1.97}, "agreement": "The slab's 3 methods with dispersion span 0.12 eV, or 6% of r²SCAN+rVV10's value.", "zero_point_term_to_add_eV": {"r²SCAN+rVV10": -0.12}}, {"quantity": "saddle's energy from the gas", "definition": "The energy of saddle 1 less that of the reactants apart. It's negative where the saddle lies below the gas's level.", "eV": {"r²SCAN+rVV10": 0.8, "HSE06-D3(BJ)": 0.78, "rev-vdW-DF2": 0.77, "RPBE": 0.95}, "agreement": "The slab's 3 methods with dispersion agree on the sign, and span 0.03 eV, or 4% of r²SCAN+rVV10's value. RPBE, without dispersion, has the same sign as r²SCAN+rVV10.", "zero_point_term_to_add_eV": {"r²SCAN+rVV10": 0.01}}, {"quantity": "reverse barrier", "definition": "The energy of saddle 1 less that of intermediate 1. It's the largest such rise on the way back from the path's end.", "eV": {"r²SCAN+rVV10": 0.28, "HSE06-D3(BJ)": 0.26, "rev-vdW-DF2": 0.33, "RPBE": 0.23}, "agreement": "The slab's 3 methods with dispersion span 0.07 eV, or 25% of r²SCAN+rVV10's value.", "zero_point_term_to_add_eV": {"r²SCAN+rVV10": -0.04}}, {"quantity": "adsorption energy", "definition": "The energy of the path's start less that of the reactants apart. It's negative where the gas binds. The value includes a change of the surface's own, in which O105–Ga112 parted. Only places near the reacting sites were searched.", "eV": {"r²SCAN+rVV10": -1.25, "HSE06-D3(BJ)": -1.3, "rev-vdW-DF2": -1.18, "RPBE": -1.03}, "agreement": "The slab's 3 methods with dispersion agree on the sign, and span 0.12 eV, or 10% of r²SCAN+rVV10's value. RPBE, without dispersion, has the same sign as r²SCAN+rVV10.", "zero_point_term_to_add_eV": {"r²SCAN+rVV10": 0.13}}, {"quantity": "reaction energy", "definition": "The energy of the products apart less that of the reactants apart. It's negative where the step releases energy. The surface after was relaxed from this path's end, and may not be in its lowest form.", "eV": {"r²SCAN+rVV10": 0.77, "HSE06-D3(BJ)": 0.79, "rev-vdW-DF2": 0.68, "RPBE": 0.7}, "agreement": "The slab's 3 methods with dispersion agree on the sign, and span 0.11 eV, or 14% of r²SCAN+rVV10's value. RPBE, without dispersion, has the same sign as r²SCAN+rVV10.", "zero_point_term_to_add_eV": {"r²SCAN+rVV10": -0.06}}, {"quantity": "reaction energy to the lowest product found", "definition": "The same equation's energy, to the lowest product of a separate search over sites and conformers, which a learned potential proposed and DFT relaxed. No path to that product was calculated. This case's series take this value. Its route or site, before it relaxed: at the grafted Ga, with the molecule's hydrogen going straight to the Cl. In it Ga112 is bonded to O98, N115, O105 and Cl114; N115 is bonded to H117, H118 and Ga112.", "eV": {"r²SCAN+rVV10": 0.69, "HSE06-D3(BJ)": 0.71, "rev-vdW-DF2": 0.62, "RPBE": 0.69}, "agreement": "The slab's 3 methods with dispersion agree on the sign, and span 0.09 eV, or 13% of r²SCAN+rVV10's value. RPBE, without dispersion, has the same sign as r²SCAN+rVV10."}, {"quantity": "reaction energy before anything leaves", "definition": "The energy of the path's end less that of the reactants apart.", "eV": {"r²SCAN+rVV10": 0.64, "HSE06-D3(BJ)": 0.62, "rev-vdW-DF2": 0.54, "RPBE": 0.74}, "agreement": "The slab's 3 methods with dispersion agree on the sign, and span 0.10 eV, or 16% of r²SCAN+rVV10's value. RPBE, without dispersion, has the same sign as r²SCAN+rVV10.", "zero_point_term_to_add_eV": {"r²SCAN+rVV10": -0.03}}, {"quantity": "desorption energy of what leaves", "definition": "The energy of the products apart less that of the path's end. It includes the surface's relaxation afterwards, and no barrier to it was searched for.", "eV": {"r²SCAN+rVV10": 0.13, "HSE06-D3(BJ)": 0.16, "rev-vdW-DF2": 0.13, "RPBE": -0.04}, "agreement": "The slab's 3 methods with dispersion agree on the sign, and span 0.03 eV, or 23% of r²SCAN+rVV10's value. RPBE, without dispersion, has the opposite sign to r²SCAN+rVV10.", "zero_point_term_to_add_eV": {"r²SCAN+rVV10": -0.03}}], "rate_constants": {"about": "log₁₀ of rates in s⁻¹ over one saddle at one site, by harmonic transition-state theory. Each takes its method's energies, and r²SCAN+rVV10's quantum vibrations of the atoms that the zero-point terms cover, with those under 50 cm⁻¹ raised to that. The spread is that of the methods with dispersion. It isn't the whole error, since tunnelling, other paths, anharmonic motion and the other atoms' entropy are left out. None is given where a barrier is too low for the theory, or from a molecule that the method binds by under 3kT. They haven't been checked against measurements, and aren't rates of growth or etching.", "tables": [{"of": "From the gas over saddle 1. It's for a free site and an ideal gas at 1 Torr, and holds while adsorbed molecules mostly desorb again. None is given where they would mostly fill the site.", "rates": [{"celsius": 300, "log10_per_second": {"r²SCAN+rVV10": -4.7, "HSE06-D3(BJ)": -4.5, "rev-vdW-DF2": -4.4, "RPBE": -6.0}, "spread_in_decades": 0.3}, {"celsius": 400, "log10_per_second": {"r²SCAN+rVV10": -3.6, "HSE06-D3(BJ)": -3.4, "rev-vdW-DF2": -3.4, "RPBE": -4.7}, "spread_in_decades": 0.2}]}, {"of": "From the path's start over saddle 1. The molecule can desorb instead, so this doesn't rank gases by how readily they react.", "rates": [{"celsius": 100, "log10_per_second": {"r²SCAN+rVV10": -13.5, "HSE06-D3(BJ)": -13.8, "rev-vdW-DF2": -12.2, "RPBE": -12.4}, "spread_in_decades": 1.6}, {"celsius": 200, "log10_per_second": {"r²SCAN+rVV10": -7.9, "HSE06-D3(BJ)": -8.2, "rev-vdW-DF2": -6.9, "RPBE": -7.1}, "spread_in_decades": 1.3}, {"celsius": 300, "log10_per_second": {"r²SCAN+rVV10": -4.3, "HSE06-D3(BJ)": -4.5, "rev-vdW-DF2": -3.4, "RPBE": -3.6}, "spread_in_decades": 1.1}, {"celsius": 400, "log10_per_second": {"r²SCAN+rVV10": -1.8, "HSE06-D3(BJ)": -1.9, "rev-vdW-DF2": -1.0, "RPBE": -1.2}, "spread_in_decades": 0.9}]}, {"of": "Backwards from intermediate 1 over saddle 1. The molecule can desorb instead, so this doesn't rank gases by how readily they react.", "rates": [{"celsius": 100, "log10_per_second": {"r²SCAN+rVV10": 9.5, "HSE06-D3(BJ)": 9.9, "rev-vdW-DF2": 9.0, "RPBE": null}, "spread_in_decades": 0.9}, {"celsius": 200, "log10_per_second": {"r²SCAN+rVV10": 10.3, "HSE06-D3(BJ)": 10.6, "rev-vdW-DF2": null, "RPBE": null}}, {"celsius": 300, "log10_per_second": {"r²SCAN+rVV10": null, "HSE06-D3(BJ)": 11.0, "rev-vdW-DF2": null, "RPBE": null}}]}]}, "notes": ["Where two minima follow each other on the path, the saddle between them wasn't located. They can differ in conformation or in bonding.", "The first search's path had its top at +0.80 eV from the reactants apart in r²SCAN+rVV10, and a saddle at which none of the step's bonds was clearly changing. So the search was repeated from another seed. That gave a path whose saddles and end reach +0.78 eV, and whose last energy, with any further reactions, is +0.72 eV. It was less sound or not clearly better, so this record gives the first. The first's last energy is +0.77 eV.", "HSE06-D3(BJ)'s exact exchange is on VASP's coarser grid (PRECFOCK = Fast). "], "states": {"about": "All of these are r²SCAN+rVV10's, unless a key names another method. An atom's number is its place in the cell, and a bonded neighbour is any atom within about 1.3 times the sum of the covalent radii, which at a saddle can be a mere contact. Energies count from the surface before the step, with any arriving gas far away. An imaginary wavenumber is from DFT's curvature along a direction that the optimiser's model gave, so its size is roughly a lower limit. Stiff vibrations are the harmonic ones above 1300 cm⁻¹, of the atoms around the reacting bonds alone. A slab's gap and edges are those of the whole thin slab at its k-points, surface states and underside included, so they aren't the material's own. Where a molecule has no bound empty level, its LUMO is a state of its box. The dipole is the whole cell's, and is positive where its positive end is on top. Bader's charges are from VASP's smooth valence density, in basins that critic2 found, and in tests lay up to 0.23 e from those of our DFT code (about 6% of Si's, and 10% of H's). ", "in_order": [{"state": "the surface before the step", "is": "a minimum", "lengths_Å": {"H102–Cl113": 2.94, "O105–H102": 0.98, "Ga112–Cl113": 2.15}, "stiff_vibrations_per_cm": [3483], "bonded_neighbours_Å": {"H102": "O105 0.98", "O105": "H102 0.98, Si81 1.69, Ga112 2.03", "Ga112": "O98 1.79, O105 2.03, Cl114 2.15, Cl113 2.15", "Cl113": "Ga112 2.15"}, "bader_charges_e": {"H102": 0.71, "O105": -1.46, "Ga112": 1.78, "Cl113": -0.58}, "gap_eV": {"r²SCAN+rVV10": 6.19, "HSE06-D3(BJ)": 7.22}, "band_edges_from_the_vacuum_eV": {"r²SCAN+rVV10": {"highest_filled": -8.41, "lowest_empty": -2.22}, "HSE06-D3(BJ)": {"highest_filled": -9.18, "lowest_empty": -1.96}}, "dipole_e_Å": -0.35}, {"state": "the arriving gas", "is": "a molecule of NH₃", "lengths_Å": {"N115–H116": 1.01}, "stiff_vibrations_per_cm": [1663, 1665, 3449, 3570, 3574], "bonded_neighbours_Å": {"N115": "H117 1.01, H116 1.01, H118 1.01", "H116": "N115 1.01"}, "bader_charges_e": {"N115": -1.23, "H116": 0.41}, "homo_lumo_gap_eV": {"r²SCAN+rVV10": 6.21, "HSE06-D3(BJ)": 6.75}}, {"state": "the path's start", "is": "a minimum", "energy_eV": -1.25, "lengths_Å": {"Ga112–N115": 1.99, "H116–O105": 1.89, "H102–Cl113": 4.22, "N115–H116": 1.03, "O105–H102": 0.97, "Ga112–Cl113": 2.14}, "stiff_vibrations_per_cm": [1313, 1631, 1667, 3234, 3320, 3538, 3722], "bonded_neighbours_Å": {"H102": "O105 0.97", "O105": "H102 0.97, Si81 1.64", "Ga112": "O98 1.79, N115 1.99, Cl113 2.14, Cl114 2.19", "Cl113": "Ga112 2.14", "N115": "H118 1.02, H117 1.03, H116 1.03, Ga112 1.99", "H116": "N115 1.03"}, "bader_charges_e": {"H102": 0.7, "O105": -1.49, "Ga112": 1.75, "Cl113": -0.6, "N115": -1.36, "H116": 0.53, "sum over the atoms from the gas": 0.18}, "gap_eV": {"r²SCAN+rVV10": 6.23, "HSE06-D3(BJ)": 7.04}, "dipole_e_Å": 0.14, "other_bonds_since_the_reactants": "O105–Ga112 parted"}, {"state": "saddle 1", "is": "a saddle", "energy_eV": 0.8, "lengths_Å": {"Ga112–N115": 1.89, "H116–O105": 0.97, "H102–Cl113": 1.77, "N115–H116": 2.82, "O105–H102": 1.07, "Ga112–Cl113": 2.33}, "angles_deg": {"H116–N115–Ga112": 92, "Cl113–Ga112–N115": 103, "N115–H116–O105": 126, "H102–O105–H116": 105, "O105–H102–Cl113": 166, "Ga112–Cl113–H102": 92}, "stiff_vibrations_per_cm": [1570, 1589, 2171, 3442, 3511, 3660], "bonded_neighbours_Å": {"H102": "O105 1.07", "O105": "H116 0.97, H102 1.07, Si81 1.74", "Ga112": "O98 1.81, N115 1.89, Cl114 2.14, Cl113 2.33", "Cl113": "Ga112 2.33", "N115": "H118 1.02, H117 1.02, Ga112 1.89", "H116": "O105 0.97"}, "bader_charges_e": {"H102": 0.66, "O105": -1.4, "Ga112": 1.72, "Cl113": -0.62, "N115": -1.34, "H116": 0.69}, "gap_eV": {"r²SCAN+rVV10": 5.41, "HSE06-D3(BJ)": 6.21}, "dipole_e_Å": -0.07, "other_bonds_since_the_reactants": "O105–Ga112 parted"}, {"state": "intermediate 1", "is": "a minimum", "energy_eV": 0.52, "lengths_Å": {"Ga112–N115": 1.89, "H116–O105": 1.0, "H102–Cl113": 1.83, "N115–H116": 5.42, "O105–H102": 1.04, "Ga112–Cl113": 2.29}, "stiff_vibrations_per_cm": [1565, 1643, 2470, 3115, 3462, 3541], "bonded_neighbours_Å": {"H102": "O105 1.04", "O105": "H116 1.00, H102 1.04, Si81 1.73", "Ga112": "O98 1.81, N115 1.89, Cl114 2.15, Cl113 2.29", "Cl113": "Ga112 2.29", "N115": "H118 1.02, H117 1.02, Ga112 1.89", "H116": "O105 1.00"}, "bader_charges_e": {"H102": 0.67, "O105": -1.46, "Ga112": 1.73, "Cl113": -0.63, "N115": -1.36, "H116": 0.73}, "gap_eV": {"r²SCAN+rVV10": 5.5, "HSE06-D3(BJ)": 6.34}, "dipole_e_Å": -0.12, "other_bonds_since_the_reactants": "O105–Ga112 parted"}, {"state": "intermediate 2", "is": "a minimum", "energy_eV": 0.61, "lengths_Å": {"Ga112–N115": 1.88, "H116–O105": 0.97, "H102–Cl113": 1.64, "N115–H116": 4.4, "O105–H102": 1.14, "Ga112–Cl113": 2.31}, "other_bonds_since_the_reactants": "O105–Ga112 parted"}, {"state": "saddle 2", "is": "a saddle", "energy_eV": 0.69, "lengths_Å": {"Ga112–N115": 1.85, "H116–O105": 0.96, "H102–Cl113": 1.3, "N115–H116": 3.78, "O105–H102": 2.17, "Ga112–Cl113": 2.53}, "angles_deg": {"H116–N115–Ga112": 92, "Cl113–Ga112–N115": 111, "N115–H116–O105": 50, "H102–O105–H116": 101, "O105–H102–Cl113": 132, "Ga112–Cl113–H102": 97}, "stiff_vibrations_per_cm": [1557, 2695, 3471, 3566, 3812], "bonded_neighbours_Å": {"H102": "Cl113 1.30", "O105": "H116 0.96, Si81 1.65", "Ga112": "O98 1.77, N115 1.85, Cl114 2.13, Cl113 2.53", "Cl113": "H102 1.30, Ga112 2.53", "N115": "H117 1.01, H118 1.02, Ga112 1.85", "H116": "O105 0.96"}, "bader_charges_e": {"H102": 0.41, "O105": -1.45, "Ga112": 1.73, "Cl113": -0.34, "N115": -1.37, "H116": 0.65}, "gap_eV": {"r²SCAN+rVV10": 5.7, "HSE06-D3(BJ)": 6.56}, "dipole_e_Å": 0.19, "other_bonds_since_the_reactants": "O105–Ga112 parted"}, {"state": "the path's end", "is": "a minimum", "energy_eV": 0.64, "lengths_Å": {"Ga112–N115": 1.85, "H116–O105": 0.96, "H102–Cl113": 1.34, "N115–H116": 3.66, "O105–H102": 2.9, "Ga112–Cl113": 2.58}, "stiff_vibrations_per_cm": [1560, 2196, 3467, 3560, 3831], "bonded_neighbours_Å": {"H102": "Cl113 1.34", "O105": "H116 0.96, Si81 1.63", "Ga112": "O98 1.78, N115 1.85, Cl114 2.13, Cl113 2.58", "Cl113": "H102 1.34, Ga112 2.58", "N115": "H117 1.01, H118 1.02, Ga112 1.85", "H116": "O105 0.96"}, "bader_charges_e": {"H102": 0.45, "O105": -1.45, "Ga112": 1.73, "Cl113": -0.41, "N115": -1.37, "H116": 0.65}, "gap_eV": {"r²SCAN+rVV10": 5.54, "HSE06-D3(BJ)": 6.43}, "dipole_e_Å": -0.01, "other_bonds_since_the_reactants": "O105–Ga112 parted"}, {"state": "the surface after the step", "is": "a minimum", "lengths_Å": {"Ga112–N115": 1.87, "H116–O105": 0.98, "N115–H116": 3.88}, "stiff_vibrations_per_cm": [1566, 3466, 3548, 3569], "bonded_neighbours_Å": {"O105": "H116 0.98, Si81 1.68, Ga112 2.08", "Ga112": "O98 1.80, O105 2.08, N115 1.87, Cl114 2.14", "N115": "H117 1.02, H118 1.02, Ga112 1.87", "H116": "O105 0.98"}, "bader_charges_e": {"O105": -1.47, "Ga112": 1.79, "N115": -1.38, "H116": 0.7}, "gap_eV": {"r²SCAN+rVV10": 5.6, "HSE06-D3(BJ)": 6.51}, "band_edges_from_the_vacuum_eV": {"r²SCAN+rVV10": {"highest_filled": -7.39, "lowest_empty": -1.79}, "HSE06-D3(BJ)": {"highest_filled": -8.13, "lowest_empty": -1.61}}, "dipole_e_Å": -0.13}, {"state": "the leaving gas", "is": "a molecule of HCl", "lengths_Å": {"H102–Cl113": 1.28}, "stiff_vibrations_per_cm": [2971], "bonded_neighbours_Å": {"H102": "Cl113 1.28", "Cl113": "H102 1.28"}, "bader_charges_e": {"H102": 0.29, "Cl113": -0.29}, "homo_lumo_gap_eV": {"r²SCAN+rVV10": 7.8, "HSE06-D3(BJ)": 8.31}}]}, "structures": {"about": "Positions in Å of the reacting groups and the atoms that hold them, with the vacuum along +z. The slab is periodic in its plane, so two bonded atoms may be printed a cell apart. The minima and saddles are r²SCAN+rVV10's.", "the path's start": "Si81 5.10 12.21 12.76; O98 1.27 11.32 13.73; H102 5.00 10.57 14.27; O105 4.90 11.53 14.24; Ga112 1.21 11.47 15.50; Cl113 1.62 9.71 16.65; Cl114 -0.54 12.65 16.10; N115 2.73 12.73 15.76; H116 3.57 12.33 15.31; H117 2.49 13.60 15.27; H118 2.94 12.95 16.73", "saddle 1": "Si81 5.14 12.33 12.67; O98 1.40 11.34 13.70; H102 4.40 11.06 14.73; O105 4.92 11.90 14.35; Ga112 1.54 11.20 15.50; Cl113 3.47 9.92 15.72; Cl114 -0.09 10.15 16.41; N115 2.09 12.90 16.11; H116 4.62 12.65 14.89; H117 1.33 13.34 16.63; H118 2.83 12.81 16.80", "saddle 2": "Si81 5.08 12.28 12.74; O98 1.21 11.30 13.77; H102 3.87 9.82 14.85; O105 4.91 11.62 14.23; Ga112 1.54 11.59 15.49; Cl113 3.04 9.57 15.83; Cl114 0.02 11.05 16.88; N115 2.48 13.16 15.73; H116 5.73 11.52 14.72; H117 2.58 13.44 16.70; H118 3.41 13.10 15.33", "the path's end": "Si81 5.10 12.31 12.75; O98 1.17 11.21 13.82; H102 3.95 8.99 14.79; O105 4.91 11.67 14.24; Ga112 1.70 11.46 15.49; Cl113 3.14 9.34 15.80; Cl114 0.35 10.87 17.04; N115 2.57 13.08 15.69; H116 5.72 11.49 14.73; H117 2.68 13.36 16.66; H118 3.49 13.05 15.27"}, "notes_on_the_results": {"doubts": ["At saddle 1 none of the step's own bonds is clearly forming or breaking: each is either well beyond a bond's length or little changed by the unstable mode, in which H116 moves most. So it's either a very loose saddle or that of another motion on the way, such as a group's turning. Values that rest on it are this path's, and a better path may lie lower."]}, "run_times": ["search for the lowest product with the learned potential PET-MAD and D3(BJ), 2 runs (116 to 118 atoms): 278 to 344 s each on 16 vCPUs (Intel Xeon).", "first guesses at the step's saddles with the learned potential PET-MAD and D3(BJ), 3 runs (116 to 118 atoms): 368 to 525 s each on 16 vCPUs (AMD EPYC, Intel Xeon).", "relaxations with a learned potential, and not DFT, 4 runs (114 to 118 atoms): 26 to 55 s each on one shared H100.", "checks of the proposed structures with the learned potential PET-MAD and D3(BJ), 4 runs (116 to 118 atoms): 33 to 280 s each on 8 vCPUs (AMD EPYC, Intel Xeon).", "search for the step's paths with the learned potential PET-MAD and D3(BJ), 2 runs (118 atoms): 5,864 to 7,298 s each on 16 vCPUs (AMD EPYC, Intel Xeon).", "searches for saddles and their ends with a learned potential, and not DFT, 6 runs (118 atoms): 10 to 167 s each on one shared H100.", "single points of a molecule or a capped cluster in HSE06-D3(BJ), ωB97M-V, r²SCAN+rVV10, in a triple-zeta basis, in PySCF (4 atoms): 7 s on 8 vCPUs (Intel Xeon).", "CCSD(T) of a molecule or a capped cluster in a triple-zeta basis, with MP2 in a quadruple-zeta one, in PySCF (4 atoms): 7 s on 8 vCPUs (Intel Xeon)."]}